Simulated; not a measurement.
{"formula": "GaAlO3", "space_group": "R32", "property": "electronic permittivity and Born charges", "method": {"name": "HSE06 perturbation theory, with the ions held, on the structure from r²SCAN", "program": "dft", "known_error": "In our tests of HSE06 on 19 crystals without moments, the electronic permittivity was typically 2% from the measured one, and at worst 35% too low."}, "notes": ["The indices and the reflectance, at normal incidence, hold well below the gap and above the vibrations, and the polarisability is by Clausius and Mossotti's relation. A single permittivity is a mean over directions, and the single index and the reflectance follow from the mean electronic permittivity. The principal indices are listed lowest first, and the birefringence is their spread.", "Tensors have x along a and y in the plane of a and b, and a Born tensor is that of the atom at its site's listed position, with a row for each direction of the field. An element's sites are numbered in the structure's order.", "The structure's stability wasn't tested in HSE06.", "The remaining notes are on the crystal's structure and ground state.", "The gap in r²SCAN is typically 20 to 30% too narrow, by our tests."], "structure": {"cell": {"a": 4.876, "c": 13.212}, "sites": [["Ga", "6c", 0, 0, 0.1043], ["Al", "6c", 0, 0, 0.3971], ["O", "9d", 0.3165, 0, 0], ["O", "9e", 0.7055, 0, 0.5]], "relaxed_in": "r²SCAN", "starting_structure": "an ordered model of a disordered alloy, made by putting other elements into a structure from the Materials Project or the Crystallography Open Database and relaxing it with the learned potential PET-OMat"}, "values": {"electronic_permittivity": 3.43, "refractive_index": 1.85, "principal_refractive_indices": [1.838, 1.858, 1.858], "birefringence": 0.02, "reflectance_below_the_gap": 0.089, "electronic_polarisability_Å3_per_formula_unit": 4.84, "electronic_permittivity_tensor": [[3.45, 0, 0], [0, 3.45, 0], [0, 0, 3.38]], "born_charges_e": [{"site": "Ga", "mean": 3.22, "tensor": [[3.21, 0.06, 0], [-0.06, 3.21, 0], [0, 0, 3.24]]}, {"site": "Al", "mean": 3.07, "tensor": [[3.11, -0.16, 0], [0.16, 3.11, 0], [0, 0, 3.0]]}, {"site": "O1", "mean": -2.08, "tensor": [[-2.22, 0, 0], [0, -1.95, 0.31], [0, 0.42, -2.08]]}, {"site": "O2", "mean": -2.11, "tensor": [[-2.2, 0, 0], [0, -2.05, 0.34], [0, 0.45, -2.08]]}]}, "ground_state": {"method": "r²SCAN", "program": "dft", "energy_above_hull_meV_per_atom": 20, "magnetic_order": "none"}, "run_times": {"this_property": ["HSE06 single point (10 atoms, 3×3×3 k-mesh): 6 s on 16 vCPUs (AMD EPYC).", "HSE06 DFPT permittivity and Born charges with their ground state (10 atoms, 3×3×3 k-mesh, 4×4×4 k-mesh for the field's response in a reduced basis, 3×3×3 k-mesh for the exact exchange in that response): 3.4 min on 16 vCPUs (AMD EPYC).", "Together these used 56 vCPU-minutes."]}}